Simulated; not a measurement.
{"formula": "ScNiRhCu", "space_group": "Pmmm", "property": "Bader charges", "method": {"name": "r²SCAN, with Bader's analysis of the density", "program": "our DFT code", "known_error": "In our tests on over 100 crystals, our DFT code's and VASP's mean charges of an element differed by 0.01 e in the median, and by about 0.3 e at most, in perchlorates, where our DFT code's match a calculation with all the electrons."}, "notes": ["A Bader charge is not an oxidation state: in a salt it's usually smaller, and in an alloy it also counts how the atoms share the space.", "Our own script averages the atoms' charges, and gives any maximum of the density on a bond between two like atoms of a non-metal or metalloid to those atoms.", "Electrons between the atoms, as in an electride, count as an atom's unless the density has a maximum there."], "values": {"mean_charges_e": {"Sc": 1.55, "Ni": -0.4, "Rh": -0.9, "Cu": -0.25}, "mean_basin_volumes_Å3": {"Sc": 9.4, "Ni": 13.7, "Rh": 18.0, "Cu": 13.1}}, "structure": {"cell": {"a": 3.638, "b": 3.81, "c": 3.91}, "sites": [["Sc", "1a", 0, 0, 0], ["Ni", "1d", 0.5, 0, 0.5], ["Rh", "1f", 0.5, 0.5, 0], ["Cu", "1g", 0, 0.5, 0.5]], "relaxed_in": "r²SCAN", "starting_structure": "a calculated one from the Alexandria database"}, "ground_state": {"method": "r²SCAN", "program": "our DFT code", "energy_above_hull_meV_per_atom": 56, "magnetic_order": "none"}, "run_times": {"this_property": ["Our DFT code, r²SCAN single point with Bader charges (4 atoms, 3,744 k-points): 43 s on 4 vCPUs (AMD EPYC)."]}}